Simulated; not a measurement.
{"formula": "Cs3Sr2Cl7", "space_group": "I4/mmm", "property": "Bader charges", "method": {"name": "r²SCAN+rVV10, with Bader's analysis of the density", "program": "our DFT code", "known_error": "In our tests on over 100 crystals, our DFT code's and VASP's mean charges of an element differed by 0.01 e in the median, and by about 0.3 e at most, in perchlorates, where our DFT code's match a calculation with all the electrons."}, "notes": ["A Bader charge is not an oxidation state: in a salt it's usually smaller, and in an alloy it also counts how the atoms share the space.", "Our own script averages the atoms' charges, and gives any maximum of the density on a bond between two like atoms of a non-metal or metalloid to those atoms.", "The remaining notes are on the crystal's structure and ground state.", "The gap of a halide in r²SCAN+rVV10 is typically 25 to 35% too narrow, by our tests."], "structure": {"cell": {"a": 5.601, "c": 28.317}, "sites": [["Cs", "2a", 0, 0, 0], ["Cs", "4e", 0, 0, 0.1816], ["Sr", "4e", 0, 0, 0.3998], ["Cl", "2b", 0, 0, 0.5], ["Cl", "4e", 0, 0, 0.3003], ["Cl", "8g", 0, 0.5, 0.0956]], "relaxed_in": "r²SCAN+rVV10", "starting_structure": "a calculated one, made by putting other elements into a structure from the Materials Project or the Crystallography Open Database and relaxing it with the learned potential PET-OMat"}, "values": {"mean_charges_e": {"Cs": 0.89, "Sr": 1.6, "Cl": -0.84}, "mean_basin_volumes_Å3": {"Cs": 41.7, "Sr": 17.6, "Cl": 37.9}}, "ground_state": {"method": "r²SCAN+rVV10", "program": "our DFT code", "energy_above_hull_meV_per_atom": 35, "magnetic_order": "none"}, "notes_on_the_results": {"notes": ["The basins leave out 4% of the cell, where the density is under 0.001 electrons per bohr³."]}, "run_times": {"this_property": ["Our DFT code, r²SCAN+rVV10 single point with Bader charges (12 atoms, 100 k-points): 37 s on 4 vCPUs (Intel Xeon)."]}}